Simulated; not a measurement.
{"formula": "YRuPtSi2", "space_group": "I-4m2", "property": "electric field gradients and quadrupole couplings", "method": {"name": "r²SCAN", "program": "dft", "known_error": "These runs use's own PAW data, which differ from the ground state's."}, "notes": ["The gradients are for atoms at rest. Vzz is the tensor's principal value of largest size. A coupling is the size of eQVzz/h, for the isotope's tabulated quadrupole moment Q (Stone, IAEA, INDC(NDS)-0833, 2021).", "Spin–orbit coupling is left out, which can move the gradients at and beside Pt. In our tests it moved some heavy elements' by next to nothing, and Bi's in Bi₂Se₃ by over half.", "We haven't compared a gradient at Pt with measurement, so the known error doesn't cover it."], "caution": "Some of these results are doubtful; see the notes after them.", "values": {"sites": {"Y": {"Vzz_1e21_V_per_m2": -3.09, "asymmetry": 0.0}, "Ru": {"Vzz_1e21_V_per_m2": -3.78, "asymmetry": 0.0, "isotope": "101Ru", "quadrupole_coupling_size_MHz": 42.0, "highest_NQR_line_MHz": 12.6}, "Pt": {"Vzz_1e21_V_per_m2": 3.7, "asymmetry": 0.0, "Vzz_axis": "along c"}, "Si": {"Vzz_1e21_V_per_m2": -1.49, "asymmetry": 0.26}}}, "structure": {"cell": {"a": 4.066, "c": 9.998}, "sites": [["Y", "2a", 0, 0, 0], ["Ru", "2c", 0, 0.5, 0.25], ["Pt", "2d", 0, 0.5, 0.75], ["Si", "4e", 0, 0, 0.3787]], "relaxed_in": "r²SCAN", "starting_structure": "a guess, made by putting other elements into another crystal's structure, and relaxing or resizing it with learned potentials"}, "ground_state": {"method": "r²SCAN", "program": "dft", "energy_above_hull_meV_per_atom": 1, "magnetic_order": "none"}, "notes_on_the_results": {"notes": ["At Pt, a coarser mesh of k-points changes the gradient by 6%.", "By Löwdin's projections in the DFT code, Pt's d orbitals hold 8.91 electrons, and dxy + dx²−y² − (dxz + dyz)/2 − dz² is −0.09, with z along the axis of Vzz. These counts move charge from anions to cations, so they compare only between sites with like neighbours, and to about 0.03 electron. A positive imbalance makes Vzz more positive, but uneven p orbitals, which aren't counted, often outweigh it.", "The gradient at Pt is what is left of large parts that cancel.", "At Y, Ru and Si, a coarser mesh of k-points may change the gradient by up to a quarter, or by 0.04 × 10²¹ V/m² where it is small."]}, "run_times": {"this_property": ["r²SCAN single point with electric field gradients (5 atoms, 4,800 k-points): 1.7 min on 4 vCPUs (Intel Xeon).", "r²SCAN single point with electric field gradients on a coarser k-mesh as a check (5 atoms, 2,304 k-points): 38 s on 4 vCPUs (Intel Xeon).", "r²SCAN single point (5 atoms, 1,125 k-points): 16 s on 4 vCPUs (AMD EPYC).", "Together these used 10 vCPU-minutes."]}}